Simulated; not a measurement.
{"formula": "Ba2Pa(SH)S4", "space_group": "Cmc2_1", "property": "Bader charges", "method": {"name": "r²SCAN+rVV10, with Bader's analysis of the density", "program": "our DFT code", "known_error": "In our tests on over 100 crystals, our DFT code's and VASP's mean charges of an element differed by 0.01 e in the median, and by about 0.3 e at most, in perchlorates, where our DFT code's match a calculation with all the electrons."}, "notes": ["Sites are numbered by element in the order of the structure's list, and are given only where an element's atoms differ by 0.05 e or more.", "A Bader charge is not an oxidation state: in a salt it's usually smaller, and in an alloy it also counts how the atoms share the space.", "Our own script averages the atoms' charges, and gives any maximum of the density on a bond between two like atoms of a non-metal or metalloid to those atoms.", "The values leave out spin–orbit coupling.", "The remaining notes are on the crystal's structure and ground state.", "Few compounds of Pa have been made, so a missing competing phase is likelier than usual.", "The gap in r²SCAN+rVV10 is typically 20 to 30% too narrow, by our tests.", "With spin–orbit coupling a gap in r²SCAN+rVV10 is usually too narrow, so it needn't be nearer the real one than the gap without."], "caution": "The crystal's structure or ground state is in some doubt; see the notes after the results.", "structure": {"cell": {"a": 4.21, "b": 17.196, "c": 12.63}, "sites": [["Ba", "4a", 0, 0.1176, 0], ["Ba", "4a", 0, 0.1231, 0.3495], ["Pa", "4a", 0, 0.1821, 0.6718], ["H", "4a", 0, 0.47, 0.3217], ["S", "4a", 0, 0.0388, 0.6678], ["S", "4a", 0, 0.3062, 0.033], ["S", "4a", 0, 0.3093, 0.3114], ["S", "4a", 0, 0.335, 0.6734], ["S", "4a", 0, 0.4976, 0.9195]], "relaxed_in": "r²SCAN+rVV10", "starting_structure": "a calculated one from the Alexandria database"}, "values": {"mean_charges_e": {"Ba": 1.49, "Pa": 2.32, "H": 0.01, "S": -1.06}, "charges_of_unlike_sites_e": {"S1": -1.0, "S2": -1.18, "S3": -1.18, "S4": -1.21, "S5": -0.75}, "mean_basin_volumes_Å3": {"Ba": 25.9, "Pa": 19.3, "H": 5.3, "S": 30.4}}, "ground_state": {"method": "r²SCAN+rVV10", "program": "our DFT code", "energy_above_hull_meV_per_atom": 18, "magnetic_order": "none"}, "notes_on_the_results": {"notes": ["The remaining notes are on the crystal's structure and ground state.", "The crystal's relaxation moved far from the starting structure."]}, "run_times": {"this_property": ["Our DFT code, r²SCAN+rVV10 single point with Bader charges (18 atoms, 120 k-points): 38 s on 16 vCPUs (Intel Xeon)."]}}